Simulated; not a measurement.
{"formula": "LaUO2Cl2", "space_group": "P4mm", "property": "refractive index and optical absorption", "method": {"name": "r²SCAN+U by independent particles, moved to HSE06's gap, without excitons, local fields, phonons or spin–orbit coupling", "program": "dft", "known_error": "We have no test on magnets, and in our tests on 54 other crystals with direct gaps over 1.2 eV, it missed the refractive index measured below the gap by 3% on average."}, "notes": ["Spin–orbit coupling, which is left out, splits a partly filled f shell, and may change the gap and this spectrum markedly.", "The onsets share the error of HSE06's gap. We have no test on such magnets, and in our tests on four magnetic dioxides of actinides HSE06 missed the measured gap by 0.3 eV on average.", "The remaining notes are on the crystal's structure and ground state.", "The ground state's moments on uranium are the spins alone, without the orbital moments that spin–orbit coupling brings. The real moments on uranium, and their order, may be quite different, or they may vanish.", "In our tests on UO₂, CeO₂ and CeF₃, the gap in r²SCAN+U was about 1 to 3 eV too narrow (against the measured gaps in Chen and Kaltsoyannis, J. Phys. Chem. C 126, 11426, 2022; Lukens et al., Chemical Science, 2023; and Itoh et al., Journal of Luminescence, 2009).", "With spin–orbit coupling a gap in r²SCAN+U is usually too narrow, so it needn't be nearer the real one than the gap without.", "r²SCAN+U can choose the wrong magnetic order, or give one to a crystal that really has none."], "values": {"refractive_index_at_long_wavelengths": 2.08, "electronic_permittivity": 4.32, "refractive_index_at_589_nm": 2.17, "refractive_index_at_589_nm_by_polarisation": {"across c": 2.19, "along c": 2.12}, "birefringence_at_long_wavelengths": 0.058, "birefringence_at_589_nm": 0.068, "abbe_number": null, "onset_of_direct_absorption_at_1_per_μm_eV": 2.37, "onset_above_band_gap_eV": 0.33, "onset_of_direct_absorption_at_10_per_μm_eV": 3.25, "direct_absorption_at_589_nm_per_μm": 0, "efficiency_of_an_ideal_solar_cell_0.5_μm_thick_by_direct_absorption_percent": 11.6}, "structure": {"cell": {"a": 4.082, "c": 6.929}, "sites": [["La", "1a", 0, 0, 0], ["U", "1b", 0.5, 0.5, 0.3555], ["O", "2c", 0.5, 0, 0.18], ["Cl", "1a", 0, 0, 0.5461], ["Cl", "1b", 0.5, 0.5, 0.8105]], "relaxed_in": "r²SCAN+U (U = 1 eV on uranium)", "starting_structure": "a calculated one from the Open Quantum Materials Database"}, "ground_state": {"method": "r²SCAN+U", "program": "dft", "energy_above_hull_meV_per_atom": 0, "magnetic_order": "antiferromagnetic"}, "notes_on_the_results": {"notes": ["Every transition is moved up by 0.95 eV, which makes the least direct gap 2.32 eV, as in HSE06. The band gap in HSE06 is 2.04 eV, and without phonons nothing is absorbed between the two.", "The transition across r²SCAN+U's least direct gap is forbidden or nearly so: its Kane energy 2|p|²/m is under 0.01 eV. No transition at that point up to 3.0 eV higher has a mean Kane energy of 1 eV.", "The polarisations' onsets lie close together: their spread, from where one reaches 1 per μm to where all do, is 0.04 eV.", "Up to 9 eV, the mean ε₂, smoothed by 0.1 eV, has peaks of 0.98 at 3.3 eV and 1.2 at 4.2 eV.", "The mean index rises by 0.0532 from 656 to 486 nm, for an Abbe number of 22.0, which doesn't count, since the crystal absorbs at or near those wavelengths.", "Sunlight (AM1.5G) offers 13.8 mA/cm² above the band gap of 2.04 eV, of which a film 500 nm thick on a mirror, with no reflection at its front, absorbs 7.3 by direct transitions. With only the radiative loss of a perfect absorber with that gap, a film's efficiency would be 11.6%.", "In a magnet one shift for all transitions is crude, and those within an ion's own shell, which colour many such crystals, are missing. With uranium, spin–orbit coupling could lower the edge by anything from almost nothing to about 1.2 eV, and no value from this spectrum is corrected for that. If p, d or f levels of uranium form a band edge, spin–orbit coupling mixes them, which can brighten a weak or forbidden transition, though not one that parity forbids. r²SCAN+U misplaces the f levels of La and uranium, so the transitions from or to them are unreliable."]}, "run_times": {"this_property": ["HSE06 single point with band energies, 2 runs (12 atoms, 32 k-points, bands at 2 k-points, spin-polarised): 92 s to 1.9 min each on 16 vCPUs.", "PBEsol+U single point, with its SCF unconverged (12 atoms, 16 k-points, spin-polarised): 51 s on 4 vCPUs (Intel Xeon).", "PBEsol+U single point, 6 runs (12 atoms, 16 k-points, spin-polarised): 15 to 51 s each on 4 vCPUs (Intel Xeon), summing to 3.1 min.", "PBEsol+U search for the lowest filling of the orbitals (12 atoms, 16 k-points, spin-polarised, light settings): 2.0 min on 4 vCPUs (Intel Xeon).", "r²SCAN+U single point with independent-particle optics, 2 runs (12 atoms, 200 k-points, spin-polarised): 93 s (1 k-point for the optics, 66 empty bands) and 16 min (94 empty bands, k·p interpolation between the k-points) on 4 vCPUs (Intel Xeon).", "Together these used 2.5 vCPU-hours."]}}